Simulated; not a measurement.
{"formula": "ScNi2In", "space_group": "Pmma", "property": "relaxed structure and formation energy", "method": {"name": "r²SCAN", "program": "dft", "known_error": "On alloys and other crystals with few anions or none in our tests, it missed measured formation enthalpies by 0.05 eV per atom and volumes by 1.5% on average. Its competing phases and elements may have used any of our builds. Put on one zero, their energies agreed within 0.13 meV per atom in nine of ten, but about one magnetic run in fifty ended in another state."}, "notes": ["A learned potential took the relaxation's first steps, and DFT finished it. No distortion of lower symmetry was looked for, except any that an order of spins or orbitals brings, so the crystal may be unstable against one.", "The hull is built from a list of measured and predicted phases of these elements, in the same method. Most of those were relaxed by a learned potential and then loosely by DFT, which in a few left the potential's cell as it was.", "In our tests the cohesive energies of 22 transition metals missed by 0.4 eV per atom on average, and a compound carries its elements' errors in proportion.", "The states at the Fermi level are averaged over about 0.1 eV.", "A label such as Ni1 counts that element's sites, in the structure's order.", "The formation energy is relative to hcp Sc (ferromagnetic in r²SCAN, unlike the real metal; the moments lower that metal by about 40 meV per Sc atom), ferromagnetic fcc Ni and tetragonal In."], "values": {"formation_energy_eV_per_atom": -0.445, "energy_above_hull_meV_per_atom": 19, "cohesive_energy_eV_per_atom": 4.38, "band_gap_eV": 0.0, "states_at_fermi_level_per_eV_per_atom": 0.76, "unenhanced_sommerfeld_coefficient_mJ_per_K2_per_mol_of_atoms": 1.79, "density_g_per_cm3": 7.13, "volume_Å3_per_atom": 16.14, "magnetic_order": "none", "dimensions_of_bonding": 3, "is_polar": false, "nearest_neighbours_Å": {"Ni–Ni": 2.43, "Sc–Ni": 2.5, "Ni–In": 2.59}, "neighbours": {"Sc": "7 Ni (1 at 2.50, 2 at 2.63 and 4 at 2.89 Å) and 6 In (4 at 3.21 and 2 at 3.22 Å)", "Ni1": "6 Ni (4 at 2.43 and 2 at 2.44 Å), 2 In at 2.74 Å and 4 Sc at 2.89 Å", "Ni2": "6 Ni (4 at 2.43 and 2 at 2.87 Å), 3 Sc (1 at 2.50 and 2 at 2.63 Å) and 2 In at 2.59 Å", "In": "4 Ni (2 at 2.59 and 2 at 2.74 Å), 2 In at 3.06 Å and 6 Sc (4 at 3.21 and 2 at 3.22 Å)"}, "shortest_distances_of_other_pairs_Å": {"Sc–Sc": 3.92}, "lowest_mixture_of_other_formulas": [{"formula": "Sc3Ni2In4", "space_group": "P-6", "share_of_atoms": 0.375, "formation_energy_eV_per_atom": -0.542, "structure_is_from": "our own calculations"}, {"formula": "ScNi4In", "space_group": "F-43m", "share_of_atoms": 0.375, "formation_energy_eV_per_atom": -0.4, "structure_is_from": "the Materials Project"}, {"formula": "Sc3Ni8In", "space_group": "R3m", "share_of_atoms": 0.25, "formation_energy_eV_per_atom": -0.445, "structure_is_from": "Alexandria"}], "energy_above_that_mixture_meV_per_atom": 19}, "structure": {"cell": {"a": 4.871, "b": 3.923, "c": 6.757}, "sites": [["Sc", "2e", 0.25, 0, 0.2583], ["Ni", "2b", 0, 0.5, 0], ["Ni", "2e", 0.25, 0, 0.8883], ["In", "2f", 0.25, 0.5, 0.6369]], "relaxed_in": "r²SCAN", "before_relaxation": {"source": "a calculated one from the Alexandria database", "space_group": "Pmma", "cell": {"a": 4.925, "b": 3.966, "c": 6.797}, "sites": [["Sc", "2e", 0.25, 0, 0.2589], ["Ni", "2b", 0, 0.5, 0], ["Ni", "2e", 0.25, 0, 0.8871], ["In", "2f", 0.25, 0.5, 0.6348]]}}, "notes_on_the_results": {"notes": ["Another structure of this formula, one from the Materials Project in space group Fm-3m, lies 12 meV per atom below the crystal. That structure has a formation energy of −0.457 eV per atom and 15.0 Å³ per atom, and is listed with 4 atoms in its primitive cell. On its own mesh of k-points, that structure's gap is zero in r²SCAN. The Materials Project or the COD lists a sample in that space group.", "No lower state came from starting with parallel or opposed spins."]}, "run_times": {"relaxation_and_ground_state": ["The learned potential PET-OMat, first guess at the structure, which DFT may not use (8 atoms): 9 s on 4 vCPUs (Intel Xeon).", "r²SCAN single point, 10 runs (8 atoms): from 10 s (252 k-points, light settings) to 24 s (640 k-points) on 4 vCPUs, summing to 2.5 min.", "r²SCAN single point, 4 runs (16 atoms, spin-polarised, light settings): from 8 s (120 k-points) to 25 s (144 k-points) on 16 vCPUs, summing to 79 s.", "r²SCAN relaxation, 2 runs (8 atoms, 5 steps): 10 s (280 k-points) and 14 s (640 k-points) on 16 vCPUs.", "r²SCAN single point with band energies (8 atoms, 336 k-points, bands at 290 k-points): 8 s on 16 vCPUs (AMD EPYC).", "Together these used 40 vCPU-minutes."]}}